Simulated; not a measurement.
{"formula": "KErO2", "space_group": "R-3m", "property": "point defect", "of": {"defect": "Er vacancy"}, "method": {"name": "HSE06 supercell at one k-point, with the atoms held where r²SCAN left them after a search in PBEsol, and corrected for its size", "program": "VASP 6.6.1, with our DFT code for the band gap and the permittivities, and pydefect 0.10.1 for the correction", "known_error": "This sort of defect wasn't checked systematically, but donors' levels deeper than 0.1 eV were 0.3 eV from measured ones on average, and anion vacancies' 0.5 eV; it binds localised holes less deeply than our study in r²SCAN, by up to 2 eV in the widest gaps."}, "notes": ["Charges from +3 to −3 were calculated, in a supercell of 64 atoms whose images lie 10.0 Å apart. There, at one mean-value k-point, away from Γ, VASP relaxed 48 defect structures with PBEsol, and then, with r²SCAN, the best at each charge that the defect held. A relaxation stops, often at its first step in the second functional, once it is predicted to gain under 4 meV more in the first or 8 meV in the second, and that gain is counted. One that runs out of steps may have up to 50 meV left. The size correction (after Kumagai and Oba) uses a static permittivity of 8.4 to 15.4 by axis.", "At a charge of −1 or above, the vacancy's holes can bond the anions around it in many ways. So further starting structures brought those anions together, or moved one towards the empty site. The most promising new structures, if any, were also relaxed in r²SCAN, and count where it finds them clearly lower. A still lower one isn't ruled out.", "Each charge's spin was chosen at a k-point that splits degenerate levels, and in PBEsol unless another came close there, so a higher one may be the true one. Only the nearest neighbours are listed, so longer bonds may be left out.", "The remaining notes are on the crystal's structure and ground state.", "Er is calculated as trivalent, with its 4f electrons held in the core, so their moment and levels are left out. Its PAW file is pslibrary's, regenerated with an added f projector that was set by agreement with VASP.", "The gap in r²SCAN is usually too narrow, but the 4f levels that are left out, above all Pr's and Tb's, can really lie inside a wide gap, and make the real one narrower still."], "caution": "Some of these results are doubtful; see the notes after them.", "structure": {"cell": {"a": 3.409, "c": 18.545}, "sites": [["K", "3a", 0, 0, 0], ["Er", "3b", 0, 0, 0.5], ["O", "6c", 0, 0, 0.2282]], "relaxed_in": "r²SCAN", "starting_structure": "a calculated one from the Materials Project"}, "values": {"host_band_gap_eV": 5.64, "stable_charges": null, "transition_levels": [{"charges": "+3/+1", "above_valence_band_eV": null, "below_conduction_band_eV": null}, {"charges": "+1/-2", "above_valence_band_eV": null, "below_conduction_band_eV": null}, {"charges": "-2/-3", "above_valence_band_eV": 1.75, "below_conduction_band_eV": 3.89}]}, "ground_state": {"method": "r²SCAN", "program": "our DFT code", "energy_above_hull_meV_per_atom": 0, "magnetic_order_without_4f_moments": "none"}, "notes_on_the_results": {"notes": ["VASP then ran HSE06 on six of the defect's structures and on the perfect cell, with the atoms held. Those are the states that were stable in r²SCAN or might become so, and the hybrid hasn't tested any other charge. The valence-band top is the perfect cell's highest level, moved by r²SCAN's step from its k-point to the true top, and the gap of 5.6 eV is HSE06's by our DFT code. The 4f electrons of Er are held in the core, so any band edge, level or trapping that they would bring is left out.", "As the Fermi level rises through the gap, the defect's charge seems to go from +3 to +1, then −2, then −3. (+3/+1) isn't settled: at a charge of +2, a further electron may well be held like the one before it, but this method can't show by how much. Whatever that state's energy, the charges +3 and +1 cross 0.15 eV above the valence-band top and 5.49 eV below the conduction-band bottom. The charge of +1 may not be stable at all, since the state at a charge of +2 may lie lower. (+1/−2) isn't settled: at a charge of −1, a further hole may well be held like the one before it, but this method can't show by how much. Whatever that state's energy, the charges 0 and −2 cross 1.28 eV above the valence-band top and 4.36 eV below the conduction-band bottom. The charge of +1 may not be stable at all, since the state at a charge of −1 may lie lower. (−2/−3) lies 1.75 eV above the valence-band top and 3.89 eV below the conduction-band bottom.", "Counting from the valence-band top, the study from r²SCAN's energies, in the same gap, has (+3/+1) unsettled at 0.26 eV; (+1/−2) unsettled at 0.99 eV; (−2/−3) at 2.26 eV. That study's energy at a charge of −2 isn't plain r²SCAN's, whose self-interaction tends to spread a carrier. The trapped hole's energy is taken from its orbital, as calculated in the same structure without that carrier. Not all of that study's levels are settled.", "At a charge of −3, its 6 nearest O (at first 2.27 Å away) move about 0.3 Å outwards. At a charge of −2, with one unpaired electron and 74% of the atoms' spin on one O, its 6 nearest O (at first 2.27 Å away) move about 0.25 Å outwards. At a charge of +1, one O atom nearby moves 2.0 Å, into the empty site, and then has 2 O at 1.50 Å. At a charge of +3, with two unpaired electrons and 74% of the atoms' spin on four O, one O atom nearby moves 1.6 Å, and then has 1 O at 1.43 Å, while one other O atom moves 1.5 Å, and 4 atoms have between them formed 2 O–O bonds of 1.43 Å.", "At a charge of +3, HSE06 leaves a force of 1.6 eV/Å, net of any in the perfect cell, on an atom, so that state might gain up to some tenths of an eV by relaxing. With self-interaction taken out, the study in r²SCAN traps a hole 2.26 eV from the valence-band top, at a charge of −2. Methods can differ by half an eV or more on such a carrier, even on one structure.", "These further numbers aren't settled. By HSE06's own states, at +3, +1, 0, −2 and −3, (+1/−2) lies 1.32 eV above the valence-band top.", "The study in r²SCAN has these doubts, which the hybrid hasn't tested. With the Fermi level at the conduction-band bottom, K on Er's site and a distant vacancy of K together cost 1.0 eV less, so there this vacancy may turn into such a pair.", "HSE06 often makes so wide a gap too narrow, by a few tenths of an eV or, in the widest, by over 2 eV, so levels may lie further from one edge or both than is given, and one just inside the true gap may be missed.", "The remaining notes are on the crystal's structure and ground state.", "Learned potentials relaxed some other structures of this formula and put them higher, and DFT didn't calculate them, so one may still be lower."]}, "run_times": {"this_property": ["Our DFT code, r²SCAN single point (4 atoms, 196 k-points): 5 s on 4 vCPUs (AMD EPYC).", "Our DFT code, HSE06 single point with band energies (4 atoms, 100 k-points, bands at 1 k-point): 14 s on 16 vCPUs (AMD EPYC).", "Our DFT code, r²SCAN single point with band energies (4 atoms, 432 k-points, bands at 4 k-points): 6 s on 4 vCPUs (AMD EPYC).", "Our DFT code, r²SCAN DFPT Γ-point phonons, permittivity and Born charges with their ground state (4 atoms, 196 k-points, 256-point k-mesh for the field's response in a reduced basis, 480-point k-mesh for the sum of the electric susceptibility): 1.8 min on 4 vCPUs (AMD EPYC).", "pydefect, finite-size charge corrections, 65 runs: 2 to 6 s each on 4 vCPUs (AMD EPYC), summing to 2.7 min.", "Its runs, timed or not, include those on the perfect crystal, and the semilocal search for the defect's structures."]}}